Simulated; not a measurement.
{"formula": "NaSi", "space_group": "C2/c", "property": "point defect", "of": {"defect": "N on Si's site", "site": ["Si", "8f", 0.0644, 0.1973, 0.6912]}, "method": {"name": "r²SCAN supercell at one k-point, searched from several starting structures in PBEsol, corrected for its size, and set against HSE06's band edges", "program": "VASP 6.6.1, with our DFT code for the band edges and the permittivity, and pydefect 0.10.1 for the correction"}, "notes": ["Charges from +1 to −1 were calculated, in a supercell of 48 atoms whose images lie 11.1 Å apart. There, at one mean-value k-point, away from Γ, VASP relaxed twelve defect structures with PBEsol, and then, with r²SCAN, the best at each charge that the defect held. A relaxation stops, often at its first step in the second functional, once it is predicted to gain under 4 meV more in the first or 8 meV in the second, and that gain is counted. One that runs out of steps may have up to 50 meV left. The size correction (after Kumagai and Oba) uses a static permittivity of 12.3 to 16.2 by axis. Of two sites it is on the one that is lowest at a charge of +1, by 0.19 eV in PBEsol. Its other charges were started only there, and on another site its levels may differ.", "Aligned by the mean electrostatic potential, HSE06's valence-band top lies 0.19 eV below r²SCAN's, and its conduction-band bottom 0.01 eV below r²SCAN's, whose gap is 1.50 eV with the supercell's settings. Unless it is said below, a deep level stays put while those edges move, so its depth changes by that edge's shift.", "N₂ is taken as no richer than at 1000 K and 1 bar, and all else is at 0 K.", "Only the nearest neighbours are listed, so longer bonds may be left out.", "The remaining notes are on the crystal's structure and ground state.", "The gap in r²SCAN is typically 20 to 30% too narrow, by our tests."], "caution": "Some of these results are doubtful; see the notes after them.", "values": {"host_band_gap_eV": 1.68, "stable_charges": [1, -1], "transition_levels": [{"charges": "+1/-1", "above_valence_band_eV": 1.21, "below_conduction_band_eV": 0.47}], "formation_energy_with_fermi_level_at_valence_band_top_eV": {"+1": 1.75, "0": 3.11, "-1": 4.16}, "formation_energy_with_fermi_level_in_mid_gap_eV": 2.59, "growth_for_these_energies": {"favours_the_defect": "most", "chemical_potentials_from_elements_at_0_K_eV": {"N": -2.34, "Si": -0.14}, "in_equilibrium_with": ["elemental Na", "solid NaSi₂N₃ from the Materials Project"]}, "capture_of_a_carrier": {"charge_before": -1, "captures": "hole", "zero_phonon_line_eV": 1.05, "relaxation_energy_eV": 0.32, "mean_phonon_energy_meV": 30, "huang_rhys_factor": null, "classical_barrier_to_nonradiative_capture_eV": 0.43, "emission_peak_if_radiative_eV": 0.73, "emission_width_at_300_K_eV": 0.32}}, "structure": {"cell": {"a": 12.096, "b": 6.43, "c": 11.062, "beta": 118.26}, "sites": [["Na", "8f", 0.1348, 0.0907, 0.4563], ["Na", "8f", 0.1455, 0.3358, 0.1439], ["Si", "8f", 0.0644, 0.1973, 0.6912], ["Si", "8f", 0.0951, 0.4557, 0.8583]], "relaxed_in": "r²SCAN", "starting_structure": "a measured one from the Crystallography Open Database"}, "ground_state": {"method": "r²SCAN", "program": "our DFT code", "energy_above_hull_meV_per_atom": 0, "magnetic_order": "none"}, "notes_on_the_results": {"notes": ["The level (+1/−1) takes more than one electron at once (negative U), and there the charge 0 lies 0.16 eV higher.", "At a charge of +1, it has 3 Si at 1.89 Å and 1 Na at 2.35 Å, where Si had 3 Si at 2.38 to 2.46 Å and 1 Na at 2.86 Å, and lies 0.9 Å off the site. At a charge of −1, it has 2 Si at 1.83 to 1.89 Å and 1 Na at 2.97 Å, where Si had 3 Si at 2.38 to 2.46 Å and 1 Na at 2.86 Å (of which 1 Si is now 3.12 Å away), and lies 0.7 Å off the site, and 2 Na atoms have moved 0.6 to 0.8 Å towards the defect's site.", "At a charge of −1 the defect can capture a hole from the valence-band top, which frees 1.05 eV. The atoms then move, by 8.8 amu^½ Å in mass-weighted distance, and give 0.32 eV to phonons, so the emission peaks at 0.73 eV. Of that relaxation, 0.12 eV is the correction for the cell's size, mostly for the ions' polarisation beyond it. The motion and its forces are only those within the cell. By the forces that set off that motion, the phonons' mean energy is 30 meV, and so the Huang–Rhys factor is 11. That makes the band 0.23 eV wide at half its height in the cold, and 0.32 eV at 300 K. The two states' parabolas cross 0.43 eV up, which is the classical barrier to capture without light. Any error in HSE06's gap passes into these energies. This capture is at the level (0/−1), 1.05 eV above the valence-band top and 0.63 eV below the conduction-band bottom. That isn't among the levels above, since the state at a charge of 0 misses being stable by 0.16 eV where it comes nearest. In that state, with one unpaired electron, it has 3 Si at 1.91 Å and 1 Na at 2.34 Å, where Si had 3 Si at 2.38 to 2.46 Å and 1 Na at 2.86 Å, and lies 0.9 Å off the site. Stiff modes rule the phonons' mean energy, and far softer ones the atoms' motion, so that Huang–Rhys factor can't be trusted. In our tests in GaN, this method's emission peaks were 0.15 to 0.9 eV too low.", "At a charge of −1 at least one starting structure didn't settle, or rearranged the whole cell, and is left out."], "on_the_method": {"known_error": "Twenty donors' levels were 0.15 eV from measured ones on average, but the seven deeper than 0.1 eV were 0.4 off and the worst 1.4; formation energies were 0.5 eV off for Schottky and Frenkel pairs, nearly all in halides, and a like calculation of neutral oxygen vacancies was 0.8 eV off."}}, "run_times": {"this_property": ["Our DFT code, r²SCAN single point (16 atoms, 24 k-points): 5 s on 4 vCPUs (AMD EPYC).", "Our DFT code, HSE06 single point with band energies (16 atoms, 60 k-points, bands at 4 k-points): 2.6 min on 32 vCPUs (Intel Xeon).", "Our DFT code, r²SCAN single point with band energies (16 atoms, 60 k-points, bands at 4 k-points): 8 s on 4 vCPUs (AMD EPYC 9R45).", "Our DFT code, r²SCAN DFPT Γ-point phonons, permittivity and Born charges with their ground state (16 atoms, 48 k-points, further k-points of its own for the field's response): 78 s on 16 vCPUs (AMD EPYC).", "pydefect, finite-size charge corrections, 12 runs: 2 to 3 s each on 4 vCPUs, summing to 29 s.", "Its runs, timed or not, include those on the perfect crystal, and any on an element, but not those behind its hull of competing phases."]}}